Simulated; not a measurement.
{"formula": "Sc2RhB6", "space_group": "Pbam", "property": "Bader charges", "method": {"name": "r²SCAN, with Bader's analysis of the density", "program": "our DFT code", "known_error": "In our tests on over 100 crystals, our DFT code's and VASP's mean charges of an element differed by 0.01 e in the median, and by about 0.3 e at most, in perchlorates, where our DFT code's match a calculation with all the electrons."}, "notes": ["Sites are numbered by element in the order of the structure's list, and are given only where an element's atoms differ by 0.05 e or more.", "A Bader charge is not an oxidation state: in a salt it's usually smaller, and in an alloy it also counts how the atoms share the space.", "Our own script averages the atoms' charges, and gives any maximum of the density on a bond between two like atoms of a non-metal or metalloid to those atoms.", "Electrons between the atoms, as in an electride, count as an atom's unless the density has a maximum there."], "structure": {"cell": {"a": 8.9, "b": 11.182, "c": 3.452}, "sites": [["Sc", "4g", 0.0558, 0.1261, 0], ["Sc", "4g", 0.1814, 0.4144, 0], ["Rh", "4g", 0.1406, 0.6803, 0], ["B", "4h", 0.0201, 0.287, 0.5], ["B", "4h", 0.0541, 0.5637, 0.5], ["B", "4h", 0.1034, 0.972, 0.5], ["B", "4h", 0.1314, 0.8187, 0.5], ["B", "4h", 0.204, 0.2377, 0.5], ["B", "4h", 0.2478, 0.0782, 0.5]], "relaxed_in": "r²SCAN", "starting_structure": "a calculated one from the Materials Project"}, "values": {"mean_charges_e": {"Sc": 1.65, "Rh": -0.19, "B": -0.52}, "charges_of_unlike_sites_e": {"Sc1": 1.61, "Sc2": 1.69, "B1": -0.47, "B2": -0.4, "B3": -0.73, "B4": -0.51, "B5": -0.47, "B6": -0.53}, "mean_basin_volumes_Å3": {"Sc": 9.3, "Rh": 14.2, "B": 8.9}}, "ground_state": {"method": "r²SCAN", "program": "our DFT code", "energy_above_hull_meV_per_atom": 0, "magnetic_order": "none"}, "run_times": {"this_property": ["Our DFT code, r²SCAN single point with Bader charges (36 atoms, 240 k-points): 45 s on 16 vCPUs (AMD EPYC)."]}}